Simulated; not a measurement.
{"formula": "YSc5N6", "space_group": "C2/m", "property": "doping limits", "method": {"name": "r²SCAN supercells of the charged native defects, at one k-point, corrected for their size, and set against HSE06's band edges", "program": "VASP 6.6.1, with our DFT code for the band edges and the permittivity, and pydefect 0.10.1 for the correction", "known_error": "Where two crystals' limits differed by 0.75 eV or more, the one with the lower value had reached the higher measured carrier density in 26 of 26 p-type pairs, mostly against three oxides, and 36 of 47 n-type ones, and in wide gaps the limits can be too hopeful by 0.7 eV or more."}, "notes": ["The limits are from vacancies of Y, Sc and N; interstitial Y, Sc and N; the antisites N on Y, N on Sc, Y on N and Sc on N. Net charges are in brackets, with any spin. With its electrons paired, each is taken at its usual charges, or, if it has none, at growing charges of both signs, up to one that is too great for it, and beyond 4 only as far as its ions' full charges lead. Unpaired electrons are tried where one of those states has a level for them. A listed state needn't be the defect's stable one anywhere in the gap, and at a high charge may include carriers that the host traps beside it. The supercell has 72 atoms, and its images lie 9.7 Å apart. There, at one mean-value k-point, away from Γ, VASP relaxed 129 defect structures with PBEsol, and then, with r²SCAN, each defect's best at each charge that it held. A relaxation stops, often at its first step in the second functional, once it is predicted to gain under 4 meV more in the first or 8 meV in the second, and that gain is counted. One that runs out of steps may have up to 50 meV left. The size correction (after Kumagai and Oba) uses a static permittivity of 61 to 68 by axis.", "A limit is the Fermi level at which the first of these native defects costs nothing, and says nothing of whether a dopant dissolves or is shallow."], "caution": "Some of these results are doubtful; see the notes after them.", "values": {"host_band_gap_eV": 0.95, "p_type_limit_above_valence_band_eV": -0.11, "n_type_limit_below_conduction_band_eV": -2.26, "growth_for_these_limits": "the best for each doping"}, "structure": {"cell": {"a": 5.6, "b": 9.701, "c": 5.595, "beta": 109.46}, "sites": [["Y", "2a", 0, 0, 0], ["Sc", "2d", 0, 0.5, 0.5], ["Sc", "4g", 0, 0.3337, 0], ["Sc", "4h", 0, 0.1689, 0.5], ["N", "4i", 0.2582, 0, 0.7446], ["N", "8j", 0.2434, 0.3284, 0.7453]], "relaxed_in": "r²SCAN", "starting_structure": "a calculated one from the Alexandria database"}, "ground_state": {"method": "r²SCAN", "program": "our DFT code", "energy_above_hull_meV_per_atom": 39, "magnetic_order": "none"}, "notes_on_the_results": {"notes": ["Aligned by the mean electrostatic potential, HSE06's valence-band top lies 0.40 eV below r²SCAN's, and its conduction-band bottom 0.18 eV above r²SCAN's, whose gap is 0.37 eV with the supercell's settings. The chemical potentials are bounded by the crystal's competing phases, calculated in our DFT code with r²SCAN at 0 K, and by N₂ at 1000 K and 1 bar, with free energies from CODATA and the NIST-JANAF tables. Any lower form of its own formula is ignored. These energies put the crystal 39 meV per atom above its competing phases of other formulas, so it is taken as level with them, which narrows the chemical potentials' range or fixes them.", "p-type limit: −0.11 eV, counted from the valence-band top into the gap, and so inside the band. Only with the Fermi level there would the N vacancy (3+) cost nothing. By HSE06's edges that is too near the edge to tell whether p-type doping is hindered. This is with chemical potentials, counted from the elements at 0 K, of −2.89 eV for Y, −3.33 eV for Sc and −1.03 eV for N, in equilibrium with N₂ gas at 1000 K and 1 bar, solid ScN from the Materials Project and solid YN from the Materials Project.", "In that growth, with the Fermi level at the valence-band top, the formation energies, in the order in which the donors would pin it, are 0.33 eV for the N vacancy (3+), 0.45 eV for the N vacancy (2+, spin 1/2), 6.67 eV for Sc on N (6+), 3.62 eV for interstitial N (3+), 6.35 eV for Sc on N (5+, spin 1/2), 7.63 eV for Y on N (6+), 1.51 eV for the N vacancy (+), 7.78 eV for Y on N (5+, spin 1/2), 6.84 eV for Sc on N (4+), 5.38 eV for interstitial Sc (3+), 3.60 eV for interstitial N (2+, spin 1/2), 8.71 eV for Y on N (4+), 7.80 eV for interstitial Y (3+), 6.40 eV for N on Sc (2+), 6.41 eV for N on Y (2+) and 3.72 eV for interstitial N (+, spin 1). Where a defect costs more at a greater charge, by these energies it never takes that charge with the Fermi level in the gap. Around the N vacancy (3+), its 5 nearest Sc (at first 2.22 to 2.31 Å away) move about 0.2 Å outwards, and its nearest Y (at first 2.35 Å away) moves about 0.1 Å outwards.", "n-type limit: −2.26 eV, counted from the conduction-band bottom into the gap, and so inside the band. Only with the Fermi level there would the Y vacancy (3−) cost nothing. This is with chemical potentials, counted from the elements at 0 K, of 0.00 eV for Y, −0.44 eV for Sc and −3.92 eV for N, in equilibrium with elemental Y, solid ScN from the Materials Project and solid YN from the Materials Project.", "In that growth, with the Fermi level at the conduction-band bottom, the formation energies, in the order in which the acceptors would pin it, are 6.78 eV for the Y vacancy (3−), 6.80 eV for the Sc vacancy (3−), 13.38 eV for N on Sc (4−), 13.71 eV for N on Y (4−), 12.84 eV for N on Sc (3−, spin 1/2), 13.46 eV for N on Y (3−, spin 1/2), 12.81 eV for N on Sc (2−), 12.85 eV for N on Y (2−, spin 1), 6.52 eV for interstitial N (−), 12.80 eV for N on Y (−, spin 1/2) and 12.83 eV for N on Sc (−, spin 1/2). Where a defect costs more at a greater charge, by these energies it never takes that charge with the Fermi level in the gap. Around the Y vacancy (3−), its 6 nearest N (at first 2.35 Å away) move about 0.1 Å outwards.", "N on Y (4+), N on Y (3+), N on Sc (4+) and N on Sc (3+) are left out, since each doesn't hold that charge here, and takes electrons from the valence band or from distant atoms. Y on N (2+), Sc on N (2+), the N vacancy (3−), the N vacancy (−), the N vacancy (2−), interstitial N (3−), interstitial N (2−), N on Y (6−), N on Y (5−), N on Sc (6−), N on Sc (5−), Y on N (2−), Y on N (−), Sc on N (2−) and Sc on N (−) are left out, since each doesn't hold that charge here, and gives electrons to the conduction band or to distant atoms. Whether a defect holds a charge was tested only in PBEsol or r²SCAN, so a state that is left out might be held with the Fermi level between r²SCAN's band edge and HSE06's. Both limits lie beyond r²SCAN's own band edges, so such a state could pin the Fermi level sooner. A hole or an electron in a wide orbital that is made of a band's own states is taken to move with that band's edge from r²SCAN to HSE06. The formation energies above include that change, which is 0.36 eV for N on Y (4−) and 0.36 eV for N on Y (3−, spin 1/2). Far inside a band, a charge state that wasn't calculated can form first. So may one that the defect doesn't hold at the band's edge. Such a limit can therefore be too hopeful, by up to about 1 eV.", "The remaining notes are on the crystal's structure and ground state.", "In r²SCAN, a gap as narrow as this crystal's is often half the real one, or less."]}, "run_times": {"this_property": ["Our DFT code, r²SCAN single point (12 atoms, 4×4×4 k-mesh): 7 s on 4 vCPUs (Intel Xeon 6975P-C).", "Our DFT code, HSE06 single point with band energies (12 atoms, 5×5×5 k-mesh, bands at 2 k-points): 1.9 min on 16 vCPUs (Intel Xeon).", "Our DFT code, r²SCAN single point with band energies (12 atoms, 135 k-points, bands at 4 k-points): 12 s on 4 vCPUs (Intel Xeon 6975P-C).", "Our DFT code, r²SCAN DFPT Γ-point phonons, permittivity and Born charges with their ground state (12 atoms, 180 k-points, 8×8×8 k-mesh for the density and further k-points of its own for the field's response): 1.9 min on 16 vCPUs (AMD EPYC).", "pydefect, finite-size charge corrections, 159 runs: 1 to 3 s each on 4 vCPUs (AMD EPYC), summing to 2.7 min.", "Its runs, timed or not, include those on the perfect crystal, and any on an element, but not those behind its hull of competing phases."]}}